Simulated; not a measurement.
{"subject": "Diffusion of one Mn adatom on Ag(111)", "series": ["Adatoms on Ag(111), in which the adatom changes", "Mn adatoms on metals' close-packed faces, in which the substrate's metal changes"], "substrate": "The cell has Ag₆₄ and one adatom, in 11.53 × 11.53 Å at 60°, and is 22.6 Å high. It was cut from the fcc crystal (a = 4.077 Å in r²SCAN+rVV10), with close-packed rows along x, and its lowest 32 atoms are held. The clean slab was relaxed in each semilocal method, also from one random shake, which found nothing lower by over 0.02 eV. No other reconstruction was tried, whatever the real face does.", "method": {"r²SCAN+rVV10": "Plane-wave PAW in the DFT code, with a cutoff of 510 eV (the middle of a smooth one), 3 × 3 k-points centred on Γ, Gaussian smearing of 0.15 eV extrapolated to zero, and a dipole correction. Spin is collinear, with a free moment. Each site and saddle is converged to 0.03 eV/Å on DFT's own forces, and each saddle's DFT curvature along its path is negative or nearly zero, unless a doubt says otherwise. Forces had an SCF tolerance of 1e-6 eV an atom, which is looser than the default. Each energy had the default, and the program's search for lower electronic states.", "PBEsol": "Converged in the same way at its own lattice constant (-0.6%), with a cutoff of 420 eV. Its points began at r²SCAN+rVV10's, and it had no search of its own for other sites or paths.", "RPBE": "Converged in the same way at its own lattice constant (+3.3%), with a cutoff of 420 eV. Its points began at r²SCAN+rVV10's, and it had no search of its own for other sites or paths.", "search": "The learned potential PET-OMat-S v1.0.0, corrected to this case's 14 r²SCAN+rVV10 points, proposed the structures. From 6 unlike places it found 2 sites and traced 1 path between sites, and 4 exchanges with one surface atom, of which DFT followed the lowest if it came within about 0.6 eV of the hops. Every energy here is DFT's, but which sites a saddle joins, and the stability of each point in other directions, rest on that corrected potential. An exchange that DFT didn't follow can still end far below the adatom's lowest site.", "left_out": "The energies have no zero-point or thermal part, and no spin–orbit coupling. The cell is neutral, and the surface has no defects but those named."}, "known_errors": ["Against 87 measured barriers on flat faces, mostly of metals, r²SCAN+rVV10's median error is 26% (0.08 eV), more often too high than too low, which misses our mark of 20%. Between cases that share an adatom or a substrate and differ by over 0.1 eV, it has the right order in 169 of 186 pairs, with a mean error of 47% of the mean difference. The measurements have errors too, and those of different laboratories sometimes differ severalfold. On the 67 that all three have, the median errors are 25% in r²SCAN+rVV10, 26% in PBEsol and 19% in RPBE.", "Against 26 measured adsorption energies of metal atoms, nearly all on metals, r²SCAN+rVV10's median error is 26% (0.53 eV; always guessing the measured median gives 15%), and it binds too strongly in 21. That misses our mark of 10%.", "A harder search from other starts, begun on another potential, was made for 24 random cases of this sort. It changed none of 31 barriers by over 0.03 eV, and 2 more had a value in only one of the searches. Rearranged structures are only met by chance, and it met one over 0.1 eV below the usual search's lowest in 1 of those cases. In one its lowest site was 1.6 eV (20%) higher.", "In 15 random cases on flat metals, two more layers with a finer k-mesh and more vacuum changed barriers by a mean of 0.01 eV (2% of their mean size) and at most 0.03 eV, and adsorption energies by a mean of 0.04 eV (1% or less of their mean size) and at most 0.14 eV. In 1 case the larger cell gave no barrier. In one more the two cells' lowest sites were unlike structures, 2.8 eV apart.", "In 11 random cases on flat metals, a wider cell changed barriers by a mean of 0.01 eV (3% of their mean size) and at most 0.07 eV, and adsorption energies by a mean of 0.04 eV (1% of their mean size) and at most 0.11 eV. In one more the two cells' lowest sites were unlike structures, 1.1 eV apart."], "meanings": "An adsorption energy is from the clean slab and the free atom, and is negative where the atom binds. A barrier for hopping is the highest saddle on the lowest route that was found from the adatom's lowest site to a copy of it, less that site's energy. A structure counts as rearranged, and not as a site, if an atom of the slab has left its place, or if the adatom lies over 2 Å below where it would touch the slab from above (by covalent radii).", "energies_eV": {"barrier for hopping, in the easiest direction": {"r²SCAN+rVV10": 0.048, "PBEsol": 0.055, "RPBE": 0.041}, "adsorption energy": {"r²SCAN+rVV10": -2.017, "PBEsol": -2.304, "RPBE": -1.407}}, "agreement_between_methods": ["The barrier for hopping spans 0.014 eV among these 3 methods, or 29% of their mean size.", "The adsorption energy spans 0.897 eV among these 3 methods, or 47% of their mean size.", "They agree on the sign of each energy that more than one of them gives."], "rates_per_second": {"about": "At 25, 100, 250 and 400 °C, for crossing one copy of that saddle from the site that its barrier counts from, by transition-state theory with no tunnelling or recrossing. Every method takes r²SCAN+rVV10's prefactors, which treat the adatom alone, on a held slab, as a quantum harmonic oscillator. The prefactors haven't been checked against measurements, and an error of 0.1 eV in a barrier changes a rate 49-fold at 25 °C and 5.6-fold at 400 °C.", "hopping, in the easiest direction": {"prefactor": "1.6e12, 1.6e12, 1.6e12, 1.6e12 (from vibrations of 2.2, 2.2 and 4.6 THz at the site, and 3.1 and 4.6 THz across the saddle)", "note": "The barrier is under 3 kT from 25 °C in r²SCAN+rVV10, PBEsol and RPBE. The motion is then no longer by separate hops, and the rate is only a scale.", "r²SCAN+rVV10": "2.4e11, 3.6e11, 5.4e11, 6.9e11", "PBEsol": "1.9e11, 2.9e11, 4.7e11, 6.1e11", "RPBE": "3.2e11, 4.4e11, 6.4e11, 7.8e11", "fastest_over_slowest": "1.7, 1.5, 1.4, 1.3"}}, "routes_in_r²SCAN+rVV10": {"barrier for hopping, in the easiest direction": "Routes of this height span the whole plane. On the corrected potential one of them has 2 moves, of 1.7 and 1.7 Å, and advances by (-1.4, -2.5) Å."}, "sites_and_saddles_in_r²SCAN+rVV10": {"lowest site": {"place": "an fcc hollow (above no atom of the second layer)", "nearest_neighbours_A": "3 Ag at 2.67", "height_over_the_clean_slab's_outermost_atom_A": 2.03, "most_displaced_atom_of_the_slab": "Ag, by 0.04 Å", "adatom's_Bader_charge_e": 0.56, "adatom's_Hirshfeld_moment_muB": 5.03, "cell's_moment_muB": 5.15, "change_in_the_work_function_eV": -0.53, "atoms_around_the_adatom_A": "Mn 0.00 0.00 0.00; Ag 0.00 1.70 -2.06; Ag -1.47 -0.85 -2.06; Ag 1.47 -0.85 -2.06; Ag -2.87 1.66 -2.02; Ag 2.87 1.66 -2.02; Ag 0.00 -3.32 -2.02"}, "saddle of the hop": {"energy_over_the_lowest_site_eV": 0.048, "place": "a bridge", "nearest_neighbours_A": "2 Ag at 2.60, 1 Ag at 3.11", "height_over_the_clean_slab's_outermost_atom_A": 2.02, "most_displaced_atom_of_the_slab": "Ag, by 0.12 Å", "adatom's_Bader_charge_e": 0.55, "adatom's_Hirshfeld_moment_muB": 5.04, "cell's_moment_muB": 5.16, "change_in_the_work_function_eV": -0.53, "adatom's_rough_share_of_the_motion_along_the_path": 0.98, "atoms_around_the_adatom_A": "Mn 0.00 0.00 0.00; Ag 0.78 1.32 -2.10; Ag -0.75 -1.34 -2.10; Ag -2.10 1.21 -1.95; Ag 2.12 -1.23 -1.96; Ag -0.71 3.75 -2.02; Ag -3.60 -1.27 -2.02; Ag 3.63 1.24 -2.02; Ag 0.74 -3.77 -2.02"}, "other site 1": {"energy_over_the_lowest_site_eV": 0.005, "place": "an hcp hollow (above an atom of the second layer)", "nearest_neighbours_A": "3 Ag at 2.67", "height_over_the_clean_slab's_outermost_atom_A": 2.03, "most_displaced_atom_of_the_slab": "Ag, by 0.05 Å", "adatom's_Bader_charge_e": 0.56, "adatom's_Hirshfeld_moment_muB": 5.03, "cell's_moment_muB": 5.17, "change_in_the_work_function_eV": -0.54, "atoms_around_the_adatom_A": "Mn 0.00 0.00 0.00; Ag 0.00 -1.70 -2.05; Ag 1.48 0.85 -2.05; Ag -1.47 0.85 -2.05; Ag 0.00 3.32 -2.02; Ag -2.87 -1.66 -2.02; Ag 2.88 -1.66 -2.02"}}, "clean_surface": {"work_function_eV": {"r²SCAN+rVV10": 4.53, "PBEsol": 4.61, "RPBE": 4.25}, "top_layer's_d_band_centre_from_the_Fermi_level_eV": {"r²SCAN+rVV10": {"Ag": -4.45}}}, "free_atom": {"moment_muB": {"r²SCAN+rVV10": 5.0, "PBEsol": 5.0, "RPBE": 5.0}}, "run_times": ["r²SCAN+rVV10 relaxation of a bulk metal in the DFT code (1 atoms): 8 s on 8 vCPUs (AMD EPYC).", "r²SCAN+rVV10 relaxation of a clean slab (64 atoms): 305 s on 16 vCPUs (AMD EPYC).", "search for sites and paths on the learned potential PET-OMat-S v1.0.0 (65 atoms): 84 s on 8 vCPUs (Intel Xeon).", "r²SCAN+rVV10 single points that steer the search in the DFT code, 6 runs (65 atoms): 81 to 571 s each on 16 vCPUs (AMD EPYC, AMD EPYC 9755, Intel Xeon).", "search for sites and paths on the learned potential PET-OMat-S v1.0.0, corrected to the DFT points so far, 3 runs (65 atoms): 64 to 121 s each on 8 vCPUs (AMD EPYC, Intel Xeon).", "r²SCAN+rVV10 points that settle a minimum, and its search for lower states, in the DFT code, 2 runs (65 atoms): 426 to 470 s each on 16 vCPUs (Intel Xeon).", "r²SCAN+rVV10 points that settle a saddle, and its search for lower states, in the DFT code (65 atoms): 1,602 s on 16 vCPUs (Intel Xeon).", "r²SCAN+rVV10 single point of a clean slab, with the search for lower states, in the DFT code (64 atoms): 326 s on 16 vCPUs (AMD EPYC).", "r²SCAN+rVV10 states of a free atom in the DFT code (1 atoms): 39 s on 8 vCPUs (AMD EPYC).", "r²SCAN+rVV10 single points for the adatom's vibrations in the DFT code, 2 runs (65 atoms): 1,557 to 1,678 s each on 16 vCPUs (Intel Xeon).", "PBEsol relaxation of a bulk metal in the DFT code (1 atoms): 8 s on 8 vCPUs (AMD EPYC).", "PBEsol relaxation of a clean slab, 2 runs (64 atoms): 17 to 150 s each on 16 vCPUs (AMD EPYC).", "PBEsol single point of a clean slab, with the search for lower states, in the DFT code (64 atoms): 175 s on 16 vCPUs (AMD EPYC).", "PBEsol states of a free atom in the DFT code (1 atoms): 10 s on 8 vCPUs (AMD EPYC).", "PBEsol points that settle a minimum, and its search for lower states, in the DFT code, 2 runs (65 atoms): 219 to 499 s each on 16 vCPUs (AMD EPYC, Intel Xeon).", "PBEsol points that settle a saddle, and its search for lower states, in the DFT code (65 atoms): 476 s on 16 vCPUs (Intel Xeon).", "RPBE relaxation of a bulk metal in the DFT code (1 atoms): 8 s on 8 vCPUs (AMD EPYC).", "RPBE relaxation of a clean slab, 2 runs (64 atoms): 17 to 169 s each on 16 vCPUs (AMD EPYC).", "RPBE single point of a clean slab, with the search for lower states, in the DFT code (64 atoms): 179 s on 16 vCPUs (AMD EPYC).", "RPBE states of a free atom in the DFT code (1 atoms): 13 s on 8 vCPUs (AMD EPYC).", "RPBE points that settle a minimum, and its search for lower states, in the DFT code, 2 runs (65 atoms): 341 to 660 s each on 16 vCPUs (AMD EPYC 9755, Intel Xeon 6975P-C).", "RPBE points that settle a saddle, and its search for lower states, in the DFT code (65 atoms): 349 s on 16 vCPUs (AMD EPYC)."]}